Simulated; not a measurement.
{"formula": "BaYZn2", "space_group": "P4/mmm", "property": "plasma frequency and Fermi velocity", "method": {"name": "r²SCAN", "program": "The DFT code and BoltzTraP2 26.3.1", "known_error": "In our tests on 28 metals, its plasma frequencies missed the measured ones by 13% in the median and were mostly too high, most of all in the magnets Fe and FeSn, at 1.7 and 2.6 times the measured."}, "notes": ["BoltzTraP2 interpolated the bands from 192 irreducible k-points. The sums over the Fermi surface are at 300 K, without spin–orbit coupling. The plasma frequency is Drude's, unscreened. All electrons are taken to have one mean free path λ, which isn't calculated. Correlations that make electrons heavier are left out."], "values": {"plasma_frequency_eV": 4.08, "rms_fermi_velocity_1e5_m_per_s": 5.03, "resistivity_times_mean_free_path_1e-16_ohm_m2": 15.4, "lowest_plasma_frequency_eV": 3.19, "highest_plasma_frequency_eV": 4.46, "resistivity_times_mean_free_path_along_best_axis_1e-16_ohm_m2": 12.8, "resistivity_times_mean_free_path_along_worst_axis_1e-16_ohm_m2": 25.6}, "structure": {"cell": {"a": 3.769, "c": 7.72}, "sites": [["Ba", "1a", 0, 0, 0], ["Y", "1b", 0, 0, 0.5], ["Zn", "2h", 0.5, 0.5, 0.31]], "relaxed_in": "r²SCAN", "starting_structure": "a calculated one from the Alexandria database"}, "ground_state": {"method": "r²SCAN", "program": "dft", "energy_above_hull_meV_per_atom": 86, "magnetic_order": "none"}, "notes_on_the_results": {"notes": ["The plasma frequency is 4.46 eV in the ab plane and 3.19 along c, with a root mean square of 4.08. On their own k-mesh, these sums have 0.69 states per eV and atom at the Fermi level.", "The resistivity times λ is 12.8 × 10⁻¹⁶ Ω m² in the ab plane and 25.6 along c, with a harmonic mean of 15.4."]}, "run_times": {"this_property": ["r²SCAN single point with band energies, 3 runs (4 atoms, 384 k-points): from 12 s (bands at 75 k-points) to 19 s (bands at 320 k-points) on 4 vCPUs (Intel Xeon), summing to 44 s.", "BoltzTraP2, band interpolation and Boltzmann transport, 2 runs (4 atoms, 5 bands): 4 s (75 irreducible k-points) and 5 s (192 irreducible k-points) on 4 vCPUs (AMD EPYC).", "Together these used 3.5 vCPU-minutes."]}}